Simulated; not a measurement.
{"formula": "La8CuZn2", "space_group": "C2/m", "property": "electric field gradients and quadrupole couplings", "method": {"name": "r²SCAN", "program": "dft", "known_error": "In our tests on 74 crystals, 83 quadrupole couplings of various elements lay typically 10% from the measured ones, and within 25% four times in five, though small ones can be far off."}, "notes": ["The gradients are for atoms at rest. Vzz is the tensor's principal value of largest size. A coupling is the size of eQVzz/h, for the isotope's tabulated quadrupole moment Q (Stone, IAEA, INDC(NDS)-0833, 2021). A site's number counts its element's sites in the structure's order."], "caution": "Some of these results are doubtful; see the notes after them.", "structure": {"cell": {"a": 18.867, "b": 5.253, "c": 6.91, "beta": 102.65}, "sites": [["La", "4i", 0.0893, 0, 0.4472], ["La", "4i", 0.1608, 0, 0.9598], ["La", "4i", 0.2962, 0, 0.6991], ["La", "4i", 0.4763, 0, 0.212], ["Cu", "2a", 0, 0, 0], ["Zn", "4i", 0.3125, 0, 0.2674]], "relaxed_in": "r²SCAN", "starting_structure": "a calculated one from the Alexandria database"}, "values": {"sites": {"La1": {"Vzz_1e21_V_per_m2": -4.79, "asymmetry": 0.81, "isotope": "139La", "quadrupole_coupling_size_MHz": 23.8, "highest_NQR_line_MHz": 4.75}, "La2": {"Vzz_1e21_V_per_m2": 8.83, "asymmetry": 0.72, "isotope": "139La", "quadrupole_coupling_size_MHz": 44.0, "highest_NQR_line_MHz": 8.91}, "La3": {"Vzz_1e21_V_per_m2": -3.9, "asymmetry": 0.24, "isotope": "139La", "quadrupole_coupling_size_MHz": 19.4, "highest_NQR_line_MHz": 4.14}, "La4": {"Vzz_1e21_V_per_m2": 5.26, "asymmetry": 0.6, "isotope": "139La", "quadrupole_coupling_size_MHz": 26.2, "highest_NQR_line_MHz": 5.41}, "Cu": {"Vzz_1e21_V_per_m2": 1.09, "asymmetry": 0.54, "Vzz_axis": "along b", "isotope": "63Cu", "quadrupole_coupling_size_MHz": 5.79, "highest_NQR_line_MHz": 3.03}, "Zn": {"Vzz_1e21_V_per_m2": -2.84, "asymmetry": 0.46, "isotope": "67Zn", "quadrupole_coupling_size_MHz": 8.39, "highest_NQR_line_MHz": 2.42}}}, "ground_state": {"method": "r²SCAN", "program": "dft", "energy_above_hull_meV_per_atom": 19, "magnetic_order": "none"}, "notes_on_the_results": {"notes": ["By Löwdin's projections, Cu's d orbitals hold 9.69 electrons, and dxy + dx²−y² − (dxz + dyz)/2 − dz² is +0.01, with z along the axis of Vzz. These counts move charge from anions to cations, so they compare only between sites with like neighbours, and to about 0.03 electron. A positive imbalance makes Vzz more positive, but uneven p orbitals, which aren't counted, often outweigh it.", "At La1, La2, La3, La4 and Zn, a coarser mesh of k-points may change the gradient by up to a quarter, or by 0.04 × 10²¹ V/m² where it is small.", "Where the asymmetry is near 1, Vzz's sign and axis say little."]}, "run_times": {"this_property": ["r²SCAN single point with electric field gradients, 2 runs (11 atoms): 13 s (280 k-points) and 40 s (648 k-points) on 16 vCPUs (AMD EPYC).", "r²SCAN single point (11 atoms, 280 k-points): 27 s on 16 vCPUs (AMD EPYC).", "Together these used 21 vCPU-minutes."]}}